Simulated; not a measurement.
{"formula": "La10Ga5Br4", "space_group": "I4/mcm", "property": "relaxed structure and formation energy", "method": {"name": "r²SCAN+rVV10", "program": "dft", "known_error": "On compounds with a large volume per atom in our tests, it missed measured formation enthalpies by 0.06 eV per atom and volumes by 1.7% on average. Its competing phases and elements may have used any of our builds. Put on one zero, their energies agreed within 0.13 meV per atom in nine of ten, but about one magnetic run in fifty ended in another state."}, "notes": ["A learned potential took the relaxation's first steps, and DFT finished it. No distortion of lower symmetry was looked for, except any that an order of spins or orbitals brings, so the crystal may be unstable against one.", "The hull is built from a list of measured and predicted phases of these elements, in the same method. Most of those were relaxed by a learned potential and then loosely by DFT, which in a few left the potential's cell as it was.", "The states at the Fermi level are averaged over about 0.1 eV.", "A label such as La1 counts that element's sites, in the structure's order.", "Our list of phases has no other structure of this formula, so none was compared."], "caution": "Some of these results are doubtful; see the notes after them.", "structure": {"cell": {"a": 8.185, "c": 32.384}, "sites": [["La", "8f", 0, 0, 0.1545], ["La", "16l", 0.1676, 0.6676, 0.2028], ["La", "16l", 0.1703, 0.6703, 0.0734], ["Ga", "4a", 0, 0, 0.25], ["Ga", "16l", 0.1218, 0.6218, 0.3652], ["Br", "8f", 0, 0, 0.056], ["Br", "8h", 0.3568, 0.8568, 0]], "relaxed_in": "r²SCAN+rVV10", "before_relaxation": {"source": "a measured one from the Crystallography Open Database", "space_group": "I4/mcm", "cell": {"a": 8.201, "c": 32.516}, "sites": [["La", "8f", 0, 0, 0.1531], ["La", "16l", 0.1665, 0.6665, 0.2039], ["La", "16l", 0.1714, 0.6714, 0.073], ["Ga", "4a", 0, 0, 0.25], ["Ga", "16l", 0.1216, 0.6216, 0.3649], ["Br", "8f", 0, 0, 0.0556], ["Br", "8h", 0.3572, 0.8572, 0]]}}, "values": {"formation_energy_eV_per_atom": -1.108, "energy_above_hull_meV_per_atom": 0, "cohesive_energy_eV_per_atom": 4.44, "band_gap_eV": 0.0, "states_at_fermi_level_per_eV_per_atom": 0.44, "unenhanced_sommerfeld_coefficient_mJ_per_K2_per_mol_of_atoms": 1.03, "density_g_per_cm3": 6.3, "volume_Å3_per_atom": 28.54, "magnetic_order": "ferromagnetic", "kind_of_order_is_decided_in_this_method": false, "net_moment_μB_per_formula_unit": 0.23, "dimensions_of_bonding": 3, "is_polar": false, "nearest_neighbours_Å": {"Ga–Ga": 2.82, "La–Br": 3.09, "La–Ga": 3.09}, "neighbours": {"La1": "5 Ga (1 at 3.09 and 4 at 3.31 Å), 1 Br at 3.19 Å and 8 La (4 at 3.43 and 4 at 4.02 Å)", "La2": "5 Ga (2 at 3.26, 1 at 3.29 and 2 at 3.41 Å) and 11 La at 3.43 to 4.31 Å", "La3": "5 Br (2 at 3.09, 1 at 3.21 and 2 at 3.50 Å), 3 Ga (1 at 3.12 and 2 at 3.13 Å) and 3 La (1 at 3.94 and 2 at 4.02 Å)", "Ga1": "10 La (2 at 3.09 and 8 at 3.41 Å)", "Ga2": "1 Ga at 2.82 Å and 8 La at 3.12 to 3.31 Å", "Br1": "5 La (4 at 3.09 and 1 at 3.19 Å)", "Br2": "6 La (2 at 3.21 and 4 at 3.50 Å) [BrLa₆ trigonal prism]"}, "lowest_mixture_of_other_formulas": [{"formula": "La3GaBr3", "space_group": "Pm-3m", "share_of_atoms": 0.491, "formation_energy_eV_per_atom": -1.614, "structure_is_from": "the Materials Project"}, {"formula": "La3Ga2", "space_group": "C2/c", "share_of_atoms": 0.439, "formation_energy_eV_per_atom": -0.59, "structure_is_by_analogy": true}, {"formula": "La3Ga", "space_group": "P2_1/c", "share_of_atoms": 0.07, "formation_energy_eV_per_atom": -0.387, "structure_is_from": "our own calculations"}], "energy_above_that_mixture_meV_per_atom": -29}, "measured": ["Measured at an unlisted temperature: a = 8.201 Å and c = 32.516 Å (Zheng et al., Journal of Alloys and Compounds 338, 165, 2002; COD 1532435). The relaxed volume is 0.8% smaller. In the measured cell, the relaxed fractional coordinates put every atom within 0.05 Å of its measured place.", "Measured: volume 28.77 Å³/atom (diffraction)."], "notes_on_the_results": {"notes": ["Through its 1 Br, La1 shares corners with 4 La (La–Br–La 80°). Through its 5 Br, La3 shares a face with 1 La, edges with 6 La, and corners with 8 La (La–Br–La 80 to 159°). That count leaves out Ga.", "The formation energy is relative to double hcp La, α-Ga and solid Br₂.", "The relaxed crystal is itself among the listed phases, one from the Materials Project, and the Materials Project or the COD lists a sample in its space group.", "The magnetic order is undecided, since a rougher run with opposed spins, which are slight within the atomic spheres, ended near or below parallel spins and wasn't followed up. DFT often gives a metal weak moments that the real one lacks, so this one's may not be real."]}, "run_times": {"relaxation_and_ground_state": ["The learned potential PET-MAD, first guess at the structure, which DFT may not use (38 atoms): 11 s on 4 vCPUs (AMD EPYC).", "r²SCAN+rVV10 single point, 10 runs: from 11 s (38 atoms, 36 k-points, light settings) to 2.1 min (38 atoms, 100 k-points, spin-polarised) on 16 vCPUs, summing to 9.8 min.", "r²SCAN+rVV10 relaxation, 2 runs (38 atoms, 75 k-points): 41 s (5 steps) and 3.9 min (spin-polarised, 7 steps) on 16 vCPUs (AMD EPYC).", "r²SCAN+rVV10 single point with band energies (38 atoms, 100 k-points, bands at 49 k-points, spin-polarised): 3.0 min on 16 vCPUs (AMD EPYC).", "Together these used 4.6 vCPU-hours."]}}